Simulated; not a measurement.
{"formula": "ScInS2", "space_group": "P6_3/mmc", "property": "electric field gradients and quadrupole couplings", "method": {"name": "r²SCAN", "program": "dft", "known_error": "In our tests on 74 crystals, 83 quadrupole couplings of various elements lay typically 10% from the measured ones, and within 25% four times in five, though small ones can be far off."}, "notes": ["The gradients are for atoms at rest. Vzz is the tensor's principal value of largest size. A coupling is the size of eQVzz/h, for the isotope's tabulated quadrupole moment Q (Stone, IAEA, INDC(NDS)-0833, 2021).", "Spin–orbit coupling is left out, which can move the gradients at and beside In. In our tests it moved some heavy elements' by next to nothing, and Bi's in Bi₂Se₃ by over half."], "values": {"sites": {"Sc": {"Vzz_1e21_V_per_m2": 0.159, "asymmetry": 0.0, "isotope": "45Sc", "quadrupole_coupling_size_MHz": 0.846, "highest_NQR_line_MHz": 0.181}, "In": {"Vzz_1e21_V_per_m2": -2.92, "asymmetry": 0.0, "Vzz_axis": "along c", "isotope": "115In", "quadrupole_coupling_size_MHz": 54.6, "highest_NQR_line_MHz": 9.1}, "S": {"Vzz_1e21_V_per_m2": 1.68, "asymmetry": 0.0, "isotope": "33S", "quadrupole_coupling_size_MHz": 2.81, "highest_NQR_line_MHz": 1.41}}}, "structure": {"cell": {"a": 3.738, "c": 14.89}, "sites": [["Sc", "2a", 0, 0, 0], ["In", "2c", "1/3", "2/3", 0.25], ["S", "4f", "1/3", "2/3", 0.5967]], "relaxed_in": "r²SCAN", "starting_structure": "a calculated one, made by putting other elements into a structure from the Materials Project or the Crystallography Open Database and relaxing it with the learned potential PET-OMat"}, "ground_state": {"method": "r²SCAN", "program": "dft", "energy_above_hull_meV_per_atom": 42, "magnetic_order": "none"}, "notes_on_the_results": {"notes": ["By Löwdin's projections, In's p orbital along the axis of Vzz holds 0.36 electrons, and the two across it 0.33 each on average. These counts move charge from anions to cations, so they compare only between sites with like neighbours, and to about 0.03 electron. In our tests an imbalance of under 0.2 electron followed the gradient poorly.", "The remaining notes are on the crystal's structure and ground state.", "At its size, the gap in r²SCAN is typically 20 to 40% too narrow, by our tests, and can be under half the real one."]}, "run_times": {"this_property": ["r²SCAN single point with electric field gradients (8 atoms, 300 k-points): 6 s on 4 vCPUs (AMD EPYC).", "r²SCAN single point (8 atoms, 300 k-points): 5 s on 4 vCPUs (AMD EPYC).", "Together these used 44 vCPU-seconds."]}}